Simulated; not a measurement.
{"formula": "Fr2YbF4", "space_group": "I4/mmm", "property": "orbital make-up of the electronic states", "method": {"name": "r²SCAN, with Löwdin's projections of the states", "program": "our DFT code", "known_error": "In our tests on 61 crystals, our DFT code and VASP agreed within 0.05 eV on a centre and 1 point on a share nine times in ten, but another choice of orbitals often changes a share by 10 to 60% of itself, and typically moves a centre by 0.1 eV, or by 0.3 for an early metal's d and 0.7 for a metal's p."}, "notes": ["Our DFT code projects the states on free atoms' orbitals, made orthogonal by Löwdin's method, and our own script averages over energy, so counts and shares are approximate.", "A shell's centre is the mean energy of the middle 80% of its filled states, over all its element's atoms, and its marks are the means around their 10% and 90% points. Its count includes its share of the bonds, so a formally empty shell has one too.", "What a shell has below the lowest energy that is counted, as in the 2s bands of N, O and F, is left out, so its count can be short.", "Energies are from the Fermi level, and states are counted down to −12 eV. A shell may have gaps between its marks, so its centre is a mean and needn't be a level. Weight in a distant band can pull a mark far out, and the centre too.", "Densities of states are of both spins, and are converged to about 5%, except beside narrow peaks and in dips. Those at the Fermi level are averaged over about 0.1 eV, so beside a steep edge they take in its tail.", "The empty d shell of Fr isn't projected on, though those of Ca, Sr and Ba are. So the other atoms' figures take in part of that weight, and can read up to about a fifth higher than they would beside one of those three.", "The rest of the states lies in shells that aren't named, such as most elements' outer s, or in no orbital, as between the atoms. Most metals' empty p shells aren't projected on, so their neighbours' counts and shares take in part of that weight.", "The d shell of Yb is wide enough to take in part of the neighbours' states, so its weight in the filled states and at the Fermi level can be too high.", "These states are calculated without spin–orbit coupling, which would split Yb 4f.", "The remaining notes are on the crystal's structure and ground state.", "Nearly all the compounds of Fr from which the hull is built are copies of like elements' compounds, so a missing competing phase is likelier than usual.", "r²SCAN binds trivalent Yb too weakly, by about 0.6 eV for each Yb atom beyond its usual error, and divalent YbCl₂ by 0.4, in our tests against measurement.", "r²SCAN can give a metal moments that are too large, or that the real one lacks, and can choose the wrong order."], "caution": "The crystal's structure or ground state is in some doubt; see the notes after the results.", "values": {"filled_shells": {"Yb 5d": {"electrons_per_atom": 0.8, "centre_eV": -8.76, "lower_mark_eV": -11.0, "upper_mark_eV": -7.3}, "Yb 4f": {"electrons_per_atom": 13.8, "centre_eV": -0.3, "lower_mark_eV": -0.5, "upper_mark_eV": -0.1}, "F 2p": {"electrons_per_atom": 5.7, "centre_eV": -7.6, "lower_mark_eV": -8.7, "upper_mark_eV": -7.0}}, "states_at_the_fermi_level_per_eV_per_atom": null, "mean_states_per_eV_per_atom_in_ranges_from_the_fermi_level": {"−1.5 to 0 eV": 1.33, "−0.3 to 0 eV": 3.31, "0 to 0.3 eV": 0.12, "0 to 1.5 eV": 0.35}, "shares_at_the_fermi_level_percent": {"Yb 4f": 95, "F 2p": 1, "the rest": 4}, "states_at_the_fermi_level_per_eV_per_atom_of_its_element": null}, "structure": {"cell": {"a": 4.587, "c": 15.45}, "sites": [["Fr", "4e", 0, 0, 0.3486], ["Yb", "2a", 0, 0, 0], ["F", "4c", 0, 0.5, 0], ["F", "4e", 0, 0, 0.147]], "relaxed_in": "r²SCAN", "starting_structure": "a guess, made by putting other elements into another crystal's structure, with its cell estimated from like compounds, by learned potentials and a fit to DFT's volumes"}, "ground_state": {"method": "r²SCAN", "program": "our DFT code", "energy_above_hull_meV_per_atom": 0, "magnetic_order": "ferromagnetic", "kind_of_order_is_decided_in_this_method": false}, "notes_on_the_results": {"notes": ["No value is given for the states at the Fermi level, since the states vary too steeply with energy there for an average to describe them.", "Within 1.5 eV of the Fermi level the density of states, per eV and atom and averaged over about 0.1 eV, is highest (4.76) at −0.40 eV. It stays above half of that from −0.53 to −0.08 eV. Unaveraged, it is under 0.002, as in a gap or a very light band, from about −6.75 to −0.65 eV.", "The remaining notes are on the crystal's structure and ground state.", "The magnetic order is undecided, since no order with opposed spins was tried.", "r²SCAN puts ytterbium's filled 4f states too high, which often closes a gap, and then makes its magnetic order unreliable. In that functional the crystal's electrons nearly fill whole bands, so the real one may well be a semiconductor.", "Its moment on Yb probably comes from its 4f states lying too high, since divalent Yb has none."]}, "run_times": {"this_property": ["Our DFT code, r²SCAN single point with density of states, 2 runs (7 atoms, 15×15×15 k-mesh for the density of states, spin-polarised): 1.9 min (8×8×8 k-mesh) and 2.9 min (12×12×12 k-mesh) on 16 vCPUs (Intel Xeon)."]}}